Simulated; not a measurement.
{"formula": "Cs2Pt3Po4", "space_group": "Fmmm", "property": "effective masses", "method": {"name": "r²SCAN+rVV10 without spin–orbit coupling or phonons, as the bare bands' conductivity masses, averaged over each edge's carriers at 300 K", "program": "The DFT code and BoltzTraP2 26.3.1", "known_error": "Without spin–orbit coupling, masses in compounds of Tl, Pb, Bi, Po or At can be far off, and in our tests on two lead chalcogenides were about four times the measured ones or more."}, "notes": ["A carrier's mass is the harmonic mean over directions.", "The distance to the next band is the least at one k-point, among the states within 0.1 eV of the edge.", "Spin–orbit coupling on its heavy atoms can change the masses markedly.", "Coordinates of k are in the reciprocal axes of the conventional cell.", "The remaining notes are on the crystal's structure and ground state.", "Nearly all the compounds of Po from which the hull is built are copies of like elements' compounds, so a missing competing phase is likelier than usual.", "The ground state's two gaps alone don't show whether spin–orbit coupling has inverted the bands.", "Without spin–orbit coupling, the gap in r²SCAN+rVV10 of a compound of Pb, Bi or Po can be far wider than the real one, as it is in PbTe and Bi₂Te₃.", "With spin–orbit coupling a gap in r²SCAN+rVV10 is usually too narrow, unless the bands are inverted, so it needn't be nearer the real one than the gap without."], "caution": "Some of these results are doubtful; see the notes after them.", "values": {"electron_mass_mₑ": 0.56, "electron_masses_by_direction_mₑ": {"along a": 0.38, "along c": 0.51, "along b": 1.3}, "electron_density_of_states_mass_mₑ": 1.1, "effective_density_of_conduction_states_at_300_K_per_cm3": 2.9e+19, "conduction_bottom_at": "near k = (0.46, 0, 1)", "distance_to_the_next_conduction_band_eV": 0.43, "hole_mass_mₑ": 0.64, "hole_masses_by_direction_mₑ": {"along b": 0.38, "along a": 0.86, "along c": 1.1}, "hole_density_of_states_mass_mₑ": 1.2, "effective_density_of_valence_states_at_300_K_per_cm3": 3.3e+19, "valence_top_at": "near k = (0.67, 0, 0)", "distance_to_the_next_valence_band_eV": 0.43}, "structure": {"cell": {"a": 7.075, "b": 12.412, "c": 14.255}, "sites": [["Cs", "8i", 0, 0, 0.3679], ["Pt", "4a", 0, 0, 0], ["Pt", "8e", 0.25, 0.25, 0], ["Po", "16m", 0, 0.1661, 0.1241]], "relaxed_in": "r²SCAN+rVV10", "starting_structure": "a guess, made by putting other elements into another crystal's structure, with its cell estimated from like compounds, by learned potentials and a fit to DFT's volumes"}, "ground_state": {"method": "r²SCAN+rVV10", "program": "dft", "energy_above_hull_meV_per_atom": 28, "magnetic_order": "none"}, "notes_on_the_results": {"notes": ["Spin–orbit coupling may invert these bands, which would make these masses false."]}, "run_times": {"this_property": ["r²SCAN+rVV10 single point with band energies, 6 runs (9 atoms, 96 k-points): from 20 s (bands at 254 k-points) to 66 s (bands at 320 k-points) on 16 vCPUs, summing to 4.4 min.", "r²SCAN+rVV10 single point with band energies (9 atoms, 96 k-points, bands at 1 k-point): 47 s on 4 vCPUs (Intel Xeon).", "BoltzTraP2, band interpolation and Boltzmann transport (9 atoms, 3 bands, 751 irreducible k-points): 19 s on 4 vCPUs (AMD EPYC).", "Together these used 75 vCPU-minutes."]}}